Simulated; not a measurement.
{"formula": "FrNpSe3", "space_group": "Pm-3m", "property": "magnetic ground state among collinear orders", "method": {"name": "r²SCAN+rVV10", "program": "dft", "known_error": "On compounds of Ce, Yb and the actinides in our tests, it told rightly whether a magnet has a net moment or is an antiferromagnet in 29 of 41, and gave moments to 30 of 43 that have no magnetic order."}, "notes": ["The moments are spins alone, and a site's is that within a sphere whose radius is about 0.4 of its atom's shortest bond.", "The values with spin–orbit coupling rest on a further run, with no atom moved and the spins started along c. All the others leave it out. A small change in an actinide's spin doesn't show that the coupling matters little.", "The polarisation is averaged over about 0.1 eV.", "Nearly all the compounds of Fr from which the hull is built are copies of like elements' compounds, so a missing competing phase is likelier than usual.", "A partly filled 5f shell has several states in r²SCAN, and a calculation can end in one that is up to 0.1 eV per atom above the lowest, with another gap and another ranking of the magnetic orders.", "The moments on neptunium are the spins alone, without the orbital moment, which opposes the spin and is usually as large or larger. The real moments on neptunium, and their order, may be quite different, or they may vanish.", "The fillings of the 5f orbitals in these states weren't compared, so some of the difference between them may not be a coupling of the spins.", "r²SCAN+rVV10 can give a metal moments that are too large, or that the real one lacks, and can choose the wrong order."], "caution": "Some of these results are doubtful; see the notes after them.", "structure": {"cell": {"a": 5.499}, "sites": [["Fr", "1a", 0, 0, 0], ["Np", "1b", 0.5, 0.5, 0.5], ["Se", "3c", 0, 0.5, 0.5]], "relaxed_in": "r²SCAN+rVV10", "starting_structure": "a guess, made by putting other elements into another crystal's structure, with its cell estimated from like compounds, by learned potentials and a fit to DFT's volumes"}, "values": {"magnetic_order": "ferromagnetic", "kind_of_order_is_decided_in_this_method": true, "net_moment_μB_per_formula_unit": 2.0, "magnetisation_T": 0.14, "site_moments_μB": {"Np": 2.83, "Se": -0.28}, "spin_polarisation_at_fermi_level_percent": 100, "whole_band_gap_of_the_insulating_spin_eV": 1.72, "with_spin_orbit": {"sizes_of_spin_moments_μB": {"Np": 2.51, "Se": 0.21}, "net_spin_moment_μB_per_formula_unit": 1.9}, "without_it_on_the_same_k_points": {"sizes_of_spin_moments_μB": {"Np": 2.83, "Se": 0.28}, "net_spin_moment_μB_per_formula_unit": 2.0}, "list_of_orders": [{"order": "parallel spins", "energy_meV_per_magnetic_atom": 0}, {"order": "spins opposed in 1/6 of the Np–Np pairs at 5.50 Å", "energy_meV_per_magnetic_atom": 73}, {"order": "spins opposed in 1/3 of the Np–Np pairs at 5.50 Å", "energy_meV_per_magnetic_atom": 216}, {"order": "spins opposed in 2/3 of the Np–Np pairs at 5.50 Å", "energy_meV_per_magnetic_atom": 319}, {"order": "spins opposed in all of the Np–Np pairs at 5.50 Å", "energy_meV_per_magnetic_atom": 650}]}, "ground_state": {"method": "r²SCAN+rVV10", "program": "dft", "energy_above_hull_meV_per_atom": 62}, "notes_on_the_results": {"notes": ["By their coarse meshes of k-points, the list's energies can be several meV off.", "The pairs that Se bridges at over 140° are Np–Se–Np at 5.50 Å (180°).", "This is the lowest state found from six collinear starts. The list's distances and energies, per Np, are from rougher runs with fewer k-points, on the structure relaxed from parallel spins. With the full k-points, and relaxed only where that promised a gain, the best other state lies 73 meV per Np higher. The best other state turns over less often than the simplest orders do, as with two layers up and two down, or unevenly, as with one spin in four. Against parallel spins, the lowest of the simplest lies at +221 meV per Np with the full k-points. The list leaves out the state without moments, which lies at +1609.", "It is a half-metal, with its gap in the minority spin. r²SCAN puts the filled 5f levels of neptunium too high and the empty ones too low, which can close a gap, and then makes its magnetic order and spin polarisation unreliable.", "Spin–orbit coupling takes the ground state's density of states at the Fermi level from 0.28 to 0.52 per eV per atom. So large a change may come from a sharp peak, and is then unreliable."]}}